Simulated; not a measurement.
{"formula": "WMoCo", "space_group": "Fddd", "property": "optical response and colour of a metal", "method": {"name": "r²SCAN", "program": "dft", "known_error": "In our tests on 21 metals, its reflectance near 633 nm missed the measured one by 4 percentage points in the median, but by 19 to 28 in copper, TiN and AuAl₂, and in an earlier test by 38 in VN."}, "notes": ["The spectrum is that of independent particles, without local fields or spin–orbit coupling. The free electrons' damping isn't calculated, but taken as 0.1 eV. The transitions between bands are smeared by 0.1 eV, and their lifetimes, which would smooth peaks and dips, are left out.", "A reflectance is a flat surface's at normal incidence, and the colour is that of its mirror reflection in daylight. They and ε are means over polarisations. The film is free-standing and has that mean ε, and the sunlight is AM1.5G. The sphere is far smaller than the wavelength, and a value for a range is a mean over photon energy. The dip is the lowest clear local minimum from 390 to 750 nm, and its place is only rough.", "The lowest plasmon is taken as the first energy at which ε₁ rises through zero with an ε₂ under 2, or under 5 if that zero is sharp. The strongest peak of energy loss can lie far higher. Over 8 eV ε₁ often grazes zero, so the plasmon can be many eV wide, and another zero could have counted. Its energy hasn't been tested against measurement.", "The remaining notes are on the crystal's structure and ground state.", "r²SCAN puts the magnetic metals Cr, Fe and Co too low in energy beside many of their compounds, so one that has been made can seem unstable, most of all where that element is among its competing phases."], "structure": {"origin_choice": 2, "cell": {"a": 4.852, "b": 8.286, "c": 16.6}, "sites": [["W", "16f", 0.125, 0.2965, 0.125], ["Mo", "16g", 0.125, 0.125, 0.5468], ["Co", "16g", 0.125, 0.125, 0.0014]], "relaxed_in": "r²SCAN", "starting_structure": "a calculated one from the Alexandria database"}, "values": {"unscreened_plasma_energy_of_free_electrons_eV": 2.71, "least_unscreened_plasma_energy_over_polarisations_eV": 2.44, "polarisation_of_plasmon_and_onset": "along a", "lowest_plasmon_eV": 22.97, "interband_onset_eV": null, "reflectance_percent": {"450 nm": 57, "550 nm": 60, "633 nm": 61, "650 nm": 61}, "permittivity_at_633_nm": {"ε1": 7.6, "ε2": 38}, "dip_in_reflectance": {"wavelength_nm": 410, "reflectance_percent": 55}, "interband_ε2": {"0.5 eV": 90, "0.75 eV": 68, "1 eV": 54, "1.25 eV": 43, "1.5 eV": 40, "2 eV": 38, "3 eV": 25, "5 eV": 14}, "colour_CIELAB": {"L*": 82, "a*": 0, "b*": 3, "C*": 3}, "sunlight_absorbed_by_an_opaque_piece_percent": 38, "daylight_through_a_10_nm_film_percent": 12, "width_of_hyperbolic_range_eV": 0.0, "absorption_of_a_small_sphere_in_water_um2_per_um3": {"400 to 700 nm": 8.4, "700 to 1350 nm": 3.0}, "mean_interband_ε2_from_800_to_2500_nm": 56}, "ground_state": {"method": "r²SCAN", "program": "dft", "energy_above_hull_meV_per_atom": 119, "magnetic_order": "none"}, "notes_on_the_results": {"notes": ["The free electrons' plasma energy is 2.71 eV (3.2 along a, 2.5 along b and 2.4 along c). The plasmon is given for light polarised along a, where the crystal conducts best. That polarisation's ε₁ first rises through zero at 0.41 eV, but with an ε₂ of 103 that is too damped to count as a plasmon. The lowest zero that is sharp, or has little loss, is the plasmon at 22.97 eV.", "For light polarised along a, the ε₂ of the transitions between bands is already over 1 at 0.3 eV, the lowest energy that is looked at, so no onset is given. A clear window, in which it stays under 1 just above the plasmon, is looked for only where the plasmon lies under 5 eV.", "At 633 nm, depending on the polarisation, it reflects 59% along a, 63% along b and 62% along c, a contrast of 3 points by the unrounded values.", "The absorption of a small sphere of it in water has no strong, clear peak between 0.5 and 5 eV, but rises to 34 μm² per μm³ by 5 eV. The sphere's plasmon needs ε₁ near −3.5 and a small ε₂.", "From 2.66 eV to 3.01 eV, ε₁ is negative for one polarisation and positive for another, and that is the widest of several such stretches. But to count as hyperbolic it has to be larger in size than ε₂ in both, and no such range is 0.05 eV wide. Within that stretch it comes nearest at 2.88 eV, where ε is −1.8 + 25i along a, 3.7 + 23i along b and 4.4 + 27i along c."]}, "run_times": {"this_property": ["r²SCAN single point with independent-particle optics (12 atoms, 384 k-points, 192-point k-mesh for the optics, 204 bands, k·p interpolation between the k-points): 4.9 min on 4 vCPUs (Intel Xeon)."]}}